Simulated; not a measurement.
{"series": "added X (12.5 per nm², or 2 for each (1×1) cell of the unreconstructed face), on bare Ge(100), with buckled dimers (p(2×2))", "what_changes": "the halogen X", "about": "These values are gathered from the members' own records, and the series may have further members that aren't given here. A pair of members is compared in the methods that have both. The methods disagree on it if two put it in opposite orders, each by more than any stated margin, and it's otherwise too close to tell if one is within that margin. Signs are counted likewise. A percentage is null where the mean size is within the margin. Agreement between methods doesn't show that they're right.", "quantities": [{"quantity": "the mean energy of 1/2 X₂(g) → X(surface), in eV", "methods_and_checks": ["r²SCAN+rVV10, on the lowest structures that a search on learned potentials and DFT's relaxations found. A mean or a change counts from the starting surface. RPBE, rev-vdW-DF2 and HSE06 are single points on the r²SCAN+rVV10 structures and lattice, and of those only rev-vdW-DF2 has dispersion. The cell keeps the untreated lattice, so a modified layer can be strained. Energies have no zero-point, thermal or spin–orbit terms, and none is a barrier. Against measurements, r²SCAN+rVV10 overbound atoms on metals by a mean 12% of their bonds (28% for halogens), where RPBE erred by 5%, and its shifts of levels were off by 38%. Both missed our marks. No binding energy was checked on a semiconductor."], "members": [{"member": "F", "note": "Back bonds broken in the cell: 4. Added atoms that lie beneath a neighbour: 0.", "r²SCAN+rVV10": -3.6, "RPBE": -3.05, "rev-vdW-DF2": -3.32, "HSE06": -3.43}, {"member": "Cl", "note": "Back bonds broken in the cell: 8. Added atoms that lie beneath a neighbour: 0. Atoms other than H, N, O, S and halogens that lie over 1.2 Å from the starting places that they best match: 4 Ge (up to 3.7 Å; 4 lifted by over 1.5 Å, and at most 2.9). New bonds among the surface's own atoms: 4 Ge–Ge. Its own record lists a doubt.", "r²SCAN+rVV10": -1.8, "RPBE": -1.33, "rev-vdW-DF2": -1.61, "HSE06": -1.58}, {"member": "Br", "note": "Back bonds broken in the cell: 8. Added atoms that lie beneath a neighbour: 0. Atoms other than H, N, O, S and halogens that lie over 1.2 Å from the starting places that they best match: 4 Ge (up to 3.7 Å; 4 lifted by over 1.5 Å, and at most 3.0). New bonds among the surface's own atoms: 4 Ge–Ge.", "r²SCAN+rVV10": -1.49, "RPBE": -0.95, "rev-vdW-DF2": -1.32, "HSE06": -1.23}, {"member": "I", "note": "Back bonds broken in the cell: 13. Added atoms that lie beneath a neighbour: 3. Atoms other than H, N, O, S and halogens that lie over 1.2 Å from the starting places that they best match: 5 Ge (up to 7.2 Å; 5 lifted by over 1.5 Å, and at most 5.6). New bonds among the surface's own atoms: 1 Ge–Ge. DFT also reached a lower structure, which doesn't count, as an endless chain or sheet (Ge₄I₈ in the cell) had come off it. The lowest that doesn't count lies 0.15 eV a cell below this one (under 1% of the first reaction's size).", "r²SCAN+rVV10": -1.03, "RPBE": -0.6, "rev-vdW-DF2": -1.01, "HSE06": -0.77}], "agreement": {"margin": 0.03, "all methods": {"on_each_member's_sign": {"agree": 4, "disagree": 0}, "on_each_pair's_order": {"agree": 6, "disagree": 0}}, "RPBE against r²SCAN+rVV10": {"on_each_member's_sign": {"agree": 4, "disagree": 0}, "on_each_pair's_order": {"agree": 6, "disagree": 0}, "mean_difference": 0.498, "mean_absolute_difference_as_percent_of_the_mean_size": 25.1, "mean_absolute_difference_in_changes_between_members_as_percent_of_their_mean_size": 5.4}, "rev-vdW-DF2 against r²SCAN+rVV10": {"on_each_member's_sign": {"agree": 4, "disagree": 0}, "on_each_pair's_order": {"agree": 6, "disagree": 0}, "mean_difference": 0.165, "mean_absolute_difference_as_percent_of_the_mean_size": 8.3, "mean_absolute_difference_in_changes_between_members_as_percent_of_their_mean_size": 10.0}, "HSE06 against r²SCAN+rVV10": {"on_each_member's_sign": {"agree": 4, "disagree": 0}, "on_each_pair's_order": {"agree": 6, "disagree": 0}, "mean_difference": 0.227, "mean_absolute_difference_as_percent_of_the_mean_size": 11.5, "mean_absolute_difference_in_changes_between_members_as_percent_of_their_mean_size": 3.9}}}, {"quantity": "the rise of the vacuum level over the slab's inside, in eV", "methods_and_checks": ["r²SCAN+rVV10, on the lowest structures that a search on learned potentials and DFT's relaxations found. A mean or a change counts from the starting surface. RPBE, rev-vdW-DF2 and HSE06 are single points on the r²SCAN+rVV10 structures and lattice, and of those only rev-vdW-DF2 has dispersion. The cell keeps the untreated lattice, so a modified layer can be strained. Energies have no zero-point, thermal or spin–orbit terms, and none is a barrier. Against measurements, r²SCAN+rVV10 overbound atoms on metals by a mean 12% of their bonds (28% for halogens), where RPBE erred by 5%, and its shifts of levels were off by 38%. Both missed our marks. No binding energy was checked on a semiconductor. A rebuilt layer's shift of levels depends on the structure that its search ended in, which all the methods share. In 76 such layers a second search moved it by a mean 22% (0.24 eV) in r²SCAN+rVV10, and by up to 2 eV, with a change of sign. It moved 78 plain overlayers' shifts by a mean 4%, and seven of those by 0.05 to 0.5 eV."], "members": [{"member": "F", "r²SCAN+rVV10": 2.51, "RPBE": 2.48, "rev-vdW-DF2": 2.58, "HSE06": 2.71}, {"member": "Cl", "note": "Its own record lists a doubt.", "r²SCAN+rVV10": 1.54, "RPBE": 1.57, "rev-vdW-DF2": 1.58, "HSE06": 1.69}, {"member": "Br", "r²SCAN+rVV10": 1.27, "RPBE": 1.27, "rev-vdW-DF2": 1.29, "HSE06": 1.4}, {"member": "I", "r²SCAN+rVV10": 1.07, "RPBE": 1.07, "rev-vdW-DF2": 1.05, "HSE06": 1.25}], "agreement": {"margin": 0.03, "all methods": {"on_each_member's_sign": {"agree": 4, "disagree": 0}, "on_each_pair's_order": {"agree": 6, "disagree": 0}}, "RPBE against r²SCAN+rVV10": {"on_each_member's_sign": {"agree": 4, "disagree": 0}, "on_each_pair's_order": {"agree": 6, "disagree": 0}, "mean_difference": 0.0, "mean_absolute_difference_as_percent_of_the_mean_size": 0.9, "mean_absolute_difference_in_changes_between_members_as_percent_of_their_mean_size": 3.9}, "rev-vdW-DF2 against r²SCAN+rVV10": {"on_each_member's_sign": {"agree": 4, "disagree": 0}, "on_each_pair's_order": {"agree": 6, "disagree": 0}, "mean_difference": 0.0275, "mean_absolute_difference_as_percent_of_the_mean_size": 2.3, "mean_absolute_difference_in_changes_between_members_as_percent_of_their_mean_size": 6.3}, "HSE06 against r²SCAN+rVV10": {"on_each_member's_sign": {"agree": 4, "disagree": 0}, "on_each_pair's_order": {"agree": 6, "disagree": 0}, "mean_difference": 0.165, "mean_absolute_difference_as_percent_of_the_mean_size": 10.3, "mean_absolute_difference_in_changes_between_members_as_percent_of_their_mean_size": 5.2}}}, {"quantity": "the energy to take off GeX₂(g), in eV", "methods_and_checks": ["r²SCAN+rVV10. Each value is one local removal from the lowest structure that a search found, with ligands from within 5 Å. What stays behind was only relaxed, so a value is an upper bound, and can jump by several eV between members with the atom that was within reach and how well its hole heals. All the methods share those structures, so their agreement doesn't make such a jump a trend in etching. None has been checked against a measurement. RPBE, rev-vdW-DF2 and HSE06 are single points on the r²SCAN+rVV10 structures and lattice, and of those only rev-vdW-DF2 has dispersion. The cell keeps the untreated lattice, so a modified layer can be strained. Energies have no zero-point, thermal or spin–orbit terms, and none is a barrier."], "members": [{"member": "F", "note": "Bonds cut: 2 Ge–Ge and 2 Ge–F. It had 2 of its 2 ligands already.", "r²SCAN+rVV10": 1.91, "RPBE": -0.02, "rev-vdW-DF2": 0.9, "HSE06": 1.38}, {"member": "Cl", "note": "Bonds cut: 2 Ge–Ge. It had 2 of its 2 ligands already. Its own record lists a doubt.", "r²SCAN+rVV10": 1.84, "RPBE": 0.54, "rev-vdW-DF2": 1.35, "HSE06": 1.3}, {"member": "Br", "note": "Bonds cut: 2 Ge–Ge. It had 2 of its 2 ligands already.", "r²SCAN+rVV10": 1.95, "RPBE": 0.36, "rev-vdW-DF2": 1.46, "HSE06": 1.25}], "agreement": {"margin": 0.03, "all methods": {"on_each_member's_sign": {"agree": 2, "disagree": 0, "too_close_to_tell": 1}, "on_each_pair's_order": {"agree": 0, "disagree": 3}}, "RPBE against r²SCAN+rVV10": {"on_each_member's_sign": {"agree": 2, "disagree": 0, "too_close_to_tell": 1}, "on_each_pair's_order": {"agree": 1, "disagree": 2}, "mean_difference": -1.61, "mean_absolute_difference_as_percent_of_the_mean_size": 84.6, "mean_absolute_difference_in_changes_between_members_as_percent_of_their_mean_size": 572.7}, "rev-vdW-DF2 against r²SCAN+rVV10": {"on_each_member's_sign": {"agree": 3, "disagree": 0}, "on_each_pair's_order": {"agree": 2, "disagree": 1}, "mean_difference": -0.663, "mean_absolute_difference_as_percent_of_the_mean_size": 34.9, "mean_absolute_difference_in_changes_between_members_as_percent_of_their_mean_size": 472.7}, "HSE06 against r²SCAN+rVV10": {"on_each_member's_sign": {"agree": 3, "disagree": 0}, "on_each_pair's_order": {"agree": 1, "disagree": 2}, "mean_difference": -0.59, "mean_absolute_difference_as_percent_of_the_mean_size": 31.1, "mean_absolute_difference_in_changes_between_members_as_percent_of_their_mean_size": 154.5}}}, {"quantity": "the energy to take off GeX₄(g), in eV", "methods_and_checks": ["r²SCAN+rVV10. Each value is one local removal from the lowest structure that a search found, with ligands from within 5 Å. What stays behind was only relaxed, so a value is an upper bound, and can jump by several eV between members with the atom that was within reach and how well its hole heals. All the methods share those structures, so their agreement doesn't make such a jump a trend in etching. None has been checked against a measurement. RPBE, rev-vdW-DF2 and HSE06 are single points on the r²SCAN+rVV10 structures and lattice, and of those only rev-vdW-DF2 has dispersion. The cell keeps the untreated lattice, so a modified layer can be strained. Energies have no zero-point, thermal or spin–orbit terms, and none is a barrier."], "members": [{"member": "F", "note": "Bonds cut: 2 Ge–Ge and 3 Ge–F. It had 3 of its 4 ligands, and took 1 from other atoms.", "r²SCAN+rVV10": 2.22, "RPBE": 0.15, "rev-vdW-DF2": 1.31, "HSE06": 1.51}, {"member": "Cl", "note": "Bonds cut: 2 Ge–Cl and 2 Ge–Ge. It had 2 of its 4 ligands, and took 2 from other atoms. Its own record lists a doubt.", "r²SCAN+rVV10": 2.18, "RPBE": 0.35, "rev-vdW-DF2": 1.78, "HSE06": 1.27}, {"member": "Br", "note": "Bonds cut: 2 Ge–Br and 2 Ge–Ge. It had 2 of its 4 ligands, and took 2 from other atoms.", "r²SCAN+rVV10": 2.08, "RPBE": -0.22, "rev-vdW-DF2": 1.69, "HSE06": 0.94}, {"member": "I", "note": "Bonds cut: 2 Ge–I. It had 3 of its 4 ligands, and took 1 from other atoms.", "r²SCAN+rVV10": 1.64, "RPBE": -0.28, "rev-vdW-DF2": 1.86, "HSE06": 0.3}], "agreement": {"margin": 0.03, "all methods": {"on_each_member's_sign": {"agree": 2, "disagree": 2}, "on_each_pair's_order": {"agree": 1, "disagree": 5}}, "RPBE against r²SCAN+rVV10": {"on_each_member's_sign": {"agree": 2, "disagree": 2}, "on_each_pair's_order": {"agree": 5, "disagree": 1}, "mean_difference": -2.03, "mean_absolute_difference_as_percent_of_the_mean_size": 100.0, "mean_absolute_difference_in_changes_between_members_as_percent_of_their_mean_size": 84.8}, "rev-vdW-DF2 against r²SCAN+rVV10": {"on_each_member's_sign": {"agree": 4, "disagree": 0}, "on_each_pair's_order": {"agree": 1, "disagree": 5}, "mean_difference": -0.37, "mean_absolute_difference_as_percent_of_the_mean_size": 23.6, "mean_absolute_difference_in_changes_between_members_as_percent_of_their_mean_size": 184.8}, "HSE06 against r²SCAN+rVV10": {"on_each_member's_sign": {"agree": 4, "disagree": 0}, "on_each_pair's_order": {"agree": 6, "disagree": 0}, "mean_difference": -1.03, "mean_absolute_difference_as_percent_of_the_mean_size": 50.5, "mean_absolute_difference_in_changes_between_members_as_percent_of_their_mean_size": 115.2}}}]}